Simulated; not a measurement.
{"formula": "Zr2TiAuO", "space_group": "P4/mmm", "property": "Bader charges", "method": {"name": "r²SCAN, with Bader's analysis of the density", "program": "our DFT code", "known_error": "In our tests on over 100 crystals, our DFT code's and VASP's mean charges of an element differed by 0.01 e in the median, and by about 0.3 e at most, in perchlorates, where our DFT code's match a calculation with all the electrons."}, "notes": ["A Bader charge is not an oxidation state: in a salt it's usually smaller, and in an alloy it also counts how the atoms share the space.", "Our own script averages the atoms' charges, and gives any maximum of the density on a bond between two like atoms of a non-metal or metalloid to those atoms.", "Electrons between the atoms, as in an electride, count as an atom's unless the density has a maximum there.", "The values leave out spin–orbit coupling.", "The remaining notes are on the crystal's structure and ground state.", "r²SCAN can give a metal moments that are too large, or that the real one lacks, and can choose the wrong order."], "caution": "The crystal's structure or ground state is in some doubt; see the notes after the results.", "structure": {"cell": {"a": 4.467, "c": 4.088}, "sites": [["Zr", "2e", 0, 0.5, 0.5], ["Ti", "1a", 0, 0, 0], ["Au", "1c", 0.5, 0.5, 0], ["O", "1b", 0, 0, 0.5]], "relaxed_in": "r²SCAN", "starting_structure": "a calculated one from the Alexandria database"}, "values": {"mean_charges_e": {"Zr": 1.43, "Ti": 1.04, "Au": -2.32, "O": -1.58}, "mean_basin_volumes_Å3": {"Zr": 14.8, "Ti": 12.5, "Au": 29.5, "O": 9.9}}, "ground_state": {"method": "r²SCAN", "program": "our DFT code", "energy_above_hull_meV_per_atom": 45, "magnetic_order": "antiferromagnetic"}, "notes_on_the_results": {"notes": ["The remaining notes are on the crystal's structure and ground state.", "In its magnetic order, a distortion strains the crystal by up to 0.2%, which is averaged out in the structure that is given."]}, "run_times": {"this_property": ["Our DFT code, r²SCAN single point with Bader charges (10 atoms, 512 k-points, spin-polarised): 29 s on 16 vCPUs (AMD EPYC)."]}}